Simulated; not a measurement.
{"formula": "K2InVBr6", "space_group": "P-1", "property": "refractive index and optical absorption", "method": {"name": "r²SCAN+U+rVV10 by independent particles, moved to HSE06's gap, without excitons, local fields, phonons or spin–orbit coupling", "program": "dft", "known_error": "We have no test on magnets, and in our tests on 54 other crystals with direct gaps over 1.2 eV, it missed the refractive index measured below the gap by 3% on average."}, "notes": ["Spin–orbit coupling, which is left out, may change the gap and this spectrum.", "HSE06 can hold up moments and open a false gap in a compound that is really a metal, as many with one d electron or a mixed valence are.", "The onsets share the error of HSE06's gap. In our tests on 44 magnetic insulators of 3d metals, HSE06 missed the measured gap, mostly an edge of absorption, by 0.7 eV on average, and was usually too wide.", "The remaining notes are on the crystal's structure and ground state.", "In our tests on five chlorides and bromides, the gap in r²SCAN with a U was up to 1.5 eV too narrow.", "r²SCAN+U+rVV10 can choose the wrong magnetic order, or give one to a crystal that really has none.", "With a U, an order of the d orbitals can distort a crystal far more than it really does."], "caution": "Some of these results are doubtful; see the notes after them.", "structure": {"cell": {"a": 7.178, "b": 7.531, "c": 7.838, "alpha": 93.64, "beta": 116.57, "gamma": 116.34}, "sites": [["K", "2i", 0.465, 0.2216, 0.7254], ["In", "1a", 0, 0, 0], ["V", "1g", 0, 0.5, 0.5], ["Br", "2i", 0.0602, 0.7898, 0.3288], ["Br", "2i", 0.1668, 0.3645, 0.339], ["Br", "2i", 0.4347, 0.7505, 0.8118]], "relaxed_in": "r²SCAN+U+rVV10 (U = 1 eV on V)", "starting_structure": "a calculated one from the Alexandria database"}, "values": {"refractive_index_at_long_wavelengths": 2.34, "electronic_permittivity": 5.49, "refractive_index_at_589_nm": 1.79, "refractive_index_at_589_nm_by_polarisation": {"at 46° from b": 1.18, "nearly perpendicular to the bc plane": 1.94, "at 42° from c": 2.11}, "birefringence_at_long_wavelengths": 0.59, "birefringence_at_589_nm": 0.93, "abbe_number": null, "onset_of_direct_absorption_at_1_per_μm_eV": 1.19, "onset_above_band_gap_eV": 0.02, "onset_of_direct_absorption_at_10_per_μm_eV": 1.25, "direct_absorption_at_589_nm_per_μm": 0.44, "efficiency_of_an_ideal_solar_cell_0.5_μm_thick_by_direct_absorption_percent": 28.2}, "ground_state": {"method": "r²SCAN+U+rVV10", "program": "dft", "energy_above_hull_meV_per_atom": 122, "magnetic_order": "antiferromagnetic"}, "notes_on_the_results": {"notes": ["Every transition is moved up by 0.88 eV, which makes the least direct gap 1.19 eV, as in HSE06. The band gap in HSE06 is 1.17 eV, and without phonons nothing is absorbed between the two.", "The transition across r²SCAN+U+rVV10's least direct gap is weak: its Kane energy 2|p|²/m is 0.33 eV, as a mean over polarisations. The first transition at that point whose mean Kane energy is 1 eV or more lies 1.94 eV higher. But absorption is strong just above that gap, so the transition across the least direct gap doesn't describe the edge.", "Some polarisation reaches 1 per μm at 1.19 eV, but from 2.16 to 2.34 eV none does, and only at 2.54 eV do they all. The first polarisation lies along a and the last at 42° from b, 89° apart. In between, the strongest absorption falls back to 0.21 per μm, at 2.30 eV.", "Up to 8 eV, the mean ε₂, smoothed by 0.1 eV, has 6 peaks, of which the lowest in energy and the most prominent are 5.5 at 1.4 eV, 2.4 at 2.7 eV, 2.7 at 3.4 eV and 3.3 at 5.8 eV.", "Light of 589 nm lies above the direct gap, so the index there is the real part of a complex one, which we haven't tested and which can change fast with the wavelength. The mean index rises by 1.2283 from 656 to 486 nm, for an Abbe number of 0.6, which doesn't count, since the crystal absorbs at or near those wavelengths.", "Sunlight (AM1.5G) offers 41.7 mA/cm² above the band gap of 1.17 eV, of which a film 500 nm thick on a mirror, with no reflection at its front, absorbs 35.3. With only the radiative loss of a perfect absorber with that gap, a film's efficiency would be 28.2%. That is as uncertain as the absorption near the edge.", "The shift exceeds the gap that it corrects, so the strength of the absorption near the edge is uncertain. Where that absorption is strong, the index is uncertain too, even at long wavelengths. In a magnet one shift for all transitions is crude, and those within an ion's own shell, which colour many such crystals, are missing.", "A weaker band lies below the main absorption, and the onset at 1 per μm may be either's.", "The remaining notes are on the crystal's structure and ground state.", "The crystal's relaxation began in space group R3 with 10 atoms in the primitive cell, and didn't keep that symmetry."]}, "run_times": {"this_property": ["HSE06 single point with band energies (20 atoms, 12 k-points, bands at 7 k-points, spin-polarised): 77 s on 32 vCPUs (Intel Xeon).", "r²SCAN+U+rVV10 single point with independent-particle optics (20 atoms, 72 k-points, 207 bands, k·p interpolation between the k-points, spin-polarised): 80 s on 16 vCPUs (AMD EPYC).", "r²SCAN+U+rVV10 single point with independent-particle optics (20 atoms, 72 k-points, 1 k-point for the optics, 37 empty bands, spin-polarised): 2.5 min on 16 vCPUs (Intel Xeon).", "Together these used 1.7 vCPU-hours."]}}